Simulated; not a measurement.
{"formula": "Au2ZnAl", "space_group": "P4mm", "property": "phonon-limited electrical resistivity", "method": {"name": "An attempt at harmonic phonons and their coupling to the electrons by linear response in PBEsol, with spin–orbit coupling", "program": "dft", "known_error": "In our tests on 16 heavy metals it gave 0.6 to 1.3 times the measured resistivities, and typically 0.85 times."}, "notes": ["The second relaxation has no spin–orbit coupling.", "It's in PBEsol since we don't run r²SCAN's linear response with spin–orbit coupling."], "structure": {"cell": {"a": 3.504, "c": 5.341}, "sites": [["Au", "1a", 0, 0, 0], ["Au", "1b", 0.5, 0.5, 0.3267], ["Zn", "1a", 0, 0, 0.5117], ["Al", "1b", 0.5, 0.5, 0.8123]], "relaxed_in": "r²SCAN", "starting_structure": "a calculated one from the Alexandria database"}, "values": {"resistivity_300K_microohm_cm": null}, "ground_state": {"method": "r²SCAN", "program": "dft", "energy_above_hull_meV_per_atom": 11, "magnetic_order": "none"}, "notes_on_the_results": {"notes": ["No value is given. In PBEsol it has an imaginary harmonic phonon, of 2.9i meV at q = (0.5, 0.5, 0) in the reciprocal axes of the cell that is given. The crystal may distort, or be held by its atoms' own motion, or the functional may be wrong. A mode this small can also come from too few k-points. Over the two modes of that frequency, Au has 41% of the atoms' mean square displacement, Al 33% and Zn 26%. That displacement is 100% in the plane of a and b. Of the mean square motion between Au and its nearest neighbours (Zn and Al), 1% is along the bonds and the rest across them. For the linear response, the crystal was first relaxed again in PBEsol, where its volume is 2.2% smaller."]}, "run_times": {"this_property": ["PBEsol single point (4 atoms, 150 k-points): 5 s on 4 vCPUs (Intel Xeon).", "PBEsol relaxation, 2 runs (4 atoms, 6 steps): 14 s (576 k-points) and 39 s (3,200 k-points) on 4 vCPUs (Intel Xeon).", "PBEsol+SOC DFPT electron–phonon coupling with its ground state, Boltzmann resistivity and Eliashberg equations, stopped early after an imaginary phonon (4 atoms, 256 k-points, 32-point q-mesh): 3.3 min on 60 vCPUs (Intel Xeon).", "Together these used 3.4 vCPU-hours."]}}